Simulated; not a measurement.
{"formula": "Y3Ni4P4", "space_group": "Immm", "property": "optical response and colour of a metal", "method": {"name": "r²SCAN", "program": "dft", "known_error": "In our tests on 21 metals, its reflectance near 633 nm missed the measured one by 4 percentage points in the median, but by 19 to 28 in copper, TiN and AuAl₂, and in an earlier test by 38 in VN."}, "notes": ["The spectrum is that of independent particles, without local fields or spin–orbit coupling. The free electrons' damping isn't calculated, but taken as 0.1 eV. The transitions between bands are smeared by 0.1 eV, and their lifetimes, which would smooth peaks and dips, are left out.", "A reflectance is a flat surface's at normal incidence, and the colour is that of its mirror reflection in daylight. They and ε are means over polarisations. The film is free-standing and has that mean ε, and the sunlight is AM1.5G. The sphere is far smaller than the wavelength, and a value for a range is a mean over photon energy.", "The lowest plasmon is taken as the first energy at which ε₁ rises through zero with an ε₂ under 2, or under 5 if that zero is sharp. The strongest peak of energy loss can lie far higher. Over 8 eV ε₁ often grazes zero, so the plasmon can be many eV wide, and another zero could have counted. Its energy hasn't been tested against measurement."], "structure": {"cell": {"a": 3.849, "b": 3.883, "c": 22.727}, "sites": [["Y", "2a", 0, 0, 0], ["Y", "4j", 0.5, 0, 0.1494], ["Ni", "4i", 0, 0, 0.2506], ["Ni", "4j", 0.5, 0, 0.4043], ["P", "4i", 0, 0, 0.448], ["P", "4j", 0.5, 0, 0.3059]], "relaxed_in": "r²SCAN", "starting_structure": "a calculated one from the Alexandria database"}, "values": {"unscreened_plasma_energy_of_free_electrons_eV": 2.93, "least_unscreened_plasma_energy_over_polarisations_eV": 1.52, "polarisation_of_plasmon_and_onset": "along b", "lowest_plasmon_eV": 18.55, "interband_onset_eV": null, "reflectance_percent": {"450 nm": 40, "550 nm": 42, "633 nm": 45, "650 nm": 45}, "permittivity_at_633_nm": {"ε1": 2.5, "ε2": 14}, "interband_ε2": {"0.5 eV": 50, "0.75 eV": 30, "1 eV": 27, "1.25 eV": 21, "1.5 eV": 16, "2 eV": 13, "3 eV": 9.6, "5 eV": 8.1}, "colour_CIELAB": {"L*": 71, "a*": 2, "b*": 4, "C*": 4}, "sunlight_absorbed_by_an_opaque_piece_percent": 52, "daylight_through_a_10_nm_film_percent": 35, "width_of_hyperbolic_range_eV": 0.0, "absorption_of_a_small_sphere_in_water_um2_per_um3": {"400 to 700 nm": 17, "700 to 1350 nm": 7.5}, "mean_interband_ε2_from_800_to_2500_nm": 27}, "ground_state": {"method": "r²SCAN", "program": "dft", "energy_above_hull_meV_per_atom": 11, "magnetic_order": "none"}, "notes_on_the_results": {"notes": ["The free electrons' plasma energy is 2.93 eV (3.3 along a, 3.5 along b and 1.5 along c). The plasmon is given for light polarised along b, where the crystal conducts best. That polarisation's ε₁ first rises through zero at 1.17 eV, but with an ε₂ of 9.7 that is too damped to count as a plasmon. The lowest zero that is sharp, or has little loss, is the plasmon at 18.55 eV.", "For light polarised along b, the ε₂ of the transitions between bands is already over 1 at 0.3 eV, the lowest energy that is looked at, so no onset is given. A clear window, in which it stays under 1 just above the plasmon, is looked for only where the plasmon lies under 5 eV.", "At 633 nm, by axis, ε is 0.86 + 14i along a, 5.9 + 11i along b and 0.61 + 17i along c. Depending on the polarisation, it reflects 46% along a, 38% along b and 50% along c, a contrast of 12 points.", "The absorption of a small sphere of it in water has no strong, clear peak between 0.5 and 5 eV, but rises to 41 μm² per μm³ by 5 eV. The sphere's plasmon needs ε₁ near −3.5 and a small ε₂.", "From 0.3 eV, the lowest energy that is looked at, to 1.78 eV, ε₁ is negative for one polarisation and positive for another, and that is the widest of several such stretches. But to count as hyperbolic it has to be larger in size than ε₂ in both, and no such range is 0.05 eV wide. Within that stretch it comes nearest at 0.30 eV, where ε is −59 + 74i along a, −101 + 84i along b and 50 + 93i along c."]}, "run_times": {"this_property": ["r²SCAN single point with independent-particle optics (11 atoms, 400 k-points, 87 empty bands, k·p interpolation between the k-points): 35 min on 4 vCPUs (AMD EPYC)."]}}